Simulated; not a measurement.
{"formula": "NdOs2Si2", "space_group": "I4/mmm", "property": "orbital make-up of the electronic states", "method": {"name": "r²SCAN, with Löwdin's projections of the states", "program": "our DFT code", "known_error": "In our tests on 61 crystals, our DFT code and VASP agreed within 0.05 eV on a centre and 1 point on a share nine times in ten, but another choice of orbitals often changes a share by 10 to 60% of itself, and typically moves a centre by 0.1 eV, or by 0.3 for an early metal's d and 0.7 for a metal's p."}, "notes": ["Our DFT code projects the states on free atoms' orbitals, made orthogonal by Löwdin's method, and our own script averages over energy, so counts and shares are approximate.", "A shell's centre is the mean energy of the middle 80% of its filled states, over all its element's atoms, and its marks are the means around their 10% and 90% points. Its count includes its share of the bonds, so a formally empty shell has one too.", "Energies are from the Fermi level, and states are counted down to −12 eV, or −17 for Nd 5d and Si 3p. A shell may have gaps between its marks, so its centre is a mean and needn't be a level. Weight in a distant band can pull a mark far out, and the centre too.", "Densities of states are of both spins, and are converged to about 5%, except beside narrow peaks and in dips. Those at the Fermi level are averaged over about 0.1 eV, so beside a steep edge they take in its tail.", "The rest of the states lies in shells that aren't named, such as most elements' outer s, or in no orbital, as between the atoms. Most metals' empty p shells aren't projected on, so their neighbours' counts and shares take in part of that weight.", "The d shell of Nd is wide enough to take in part of the neighbours' states, so its weight in the filled states and at the Fermi level can be too high.", "These states are calculated without spin–orbit coupling, which would split Os 5d.", "The remaining notes are on the crystal's structure and ground state.", "Nd is calculated as trivalent, with its 4f electrons held in the core, so their moment and levels are left out. Its PAW file is pslibrary's, regenerated with an added f projector that was set by agreement with VASP.", "The ground state's values with spin–orbit coupling are our DFT code's without it, plus the changes that VASP finds in r²SCAN, since our DFT code can't add it with our PAW files that hold 4f electrons in the core."], "structure": {"cell": {"a": 4.201, "c": 9.852}, "sites": [["Nd", "2a", 0, 0, 0], ["Os", "4d", 0, 0.5, 0.25], ["Si", "4e", 0, 0, 0.3658]], "relaxed_in": "r²SCAN", "starting_structure": "a calculated one from the Materials Project"}, "values": {"filled_shells": {"Nd 5d": {"electrons_per_atom": 2.2, "centre_eV": -2.84, "lower_mark_eV": -7.7, "upper_mark_eV": -0.4}, "Os 5d": {"electrons_per_atom": 7.2, "centre_eV": -2.64, "lower_mark_eV": -5.5, "upper_mark_eV": -0.7}, "Si 3p": {"electrons_per_atom": 2.8, "centre_eV": -3.82, "lower_mark_eV": -6.4, "upper_mark_eV": -1.4}}, "states_at_the_fermi_level_per_eV_per_atom": 0.47, "mean_states_per_eV_per_atom_in_ranges_from_the_fermi_level": {"−1.5 to 0 eV": 0.75, "−0.3 to 0 eV": 0.55, "0 to 0.3 eV": 0.45, "0 to 1.5 eV": 0.33}, "shares_at_the_fermi_level_percent": {"Os 5d": 53, "Nd 5d": 22, "Si 3p": 13, "the rest": 12}, "states_at_the_fermi_level_per_eV_per_atom_of_its_element": {"Nd 5d": 0.52, "Os 5d": 0.63, "Si 3p": 0.15}}, "ground_state": {"method": "r²SCAN", "program": "our DFT code", "energy_above_hull_meV_per_atom": 0, "magnetic_order_without_4f_moments": "none"}, "notes_on_the_results": {"notes": ["Within 1.5 eV of the Fermi level the density of states, per eV and atom and averaged over about 0.1 eV, is highest (0.95) at the lower end of that range. Within 1.5 eV of the Fermi level it is lowest (0.25) at +0.95 eV."]}, "run_times": {"this_property": ["Our DFT code, r²SCAN single point with density of states (5 atoms, 9×9×9 k-mesh, 17×17×17 k-mesh for the density of states): 27 s on 4 vCPUs (AMD EPYC)."]}}